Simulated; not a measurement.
{"formula": "LaCu3Cr4O12", "space_group": "Im-3", "property": "refractive index and optical absorption", "method": {"name": "r²SCAN+U by independent particles, moved to HSE06's gap, without excitons, local fields, phonons or spin–orbit coupling", "program": "dft", "known_error": "We have no test on magnets, and in our tests on 54 other crystals with direct gaps over 1.2 eV, it missed the refractive index measured below the gap by 3% on average."}, "notes": ["The onsets share the error of HSE06's gap. In our tests on 44 magnetic insulators of 3d metals, HSE06 missed the measured gap, mostly an edge of absorption, by 0.7 eV on average, and was usually too wide.", "The remaining notes are on the crystal's structure and ground state.", "In our tests on oxides, the gap in r²SCAN with a U missed measured ones by 0.5 eV on average, and was about as often too wide as too narrow.", "r²SCAN+U can choose the wrong magnetic order, or give one to a crystal that really has none."], "caution": "Some of these results are doubtful; see the notes after them.", "values": {"refractive_index_at_long_wavelengths": 3.0, "electronic_permittivity": 9.02, "refractive_index_at_589_nm": 3.67, "abbe_number": null, "onset_of_direct_absorption_at_1_per_μm_eV": 1.8, "onset_above_band_gap_eV": 0.08, "onset_of_direct_absorption_at_10_per_μm_eV": 1.82, "direct_absorption_at_589_nm_per_μm": 34, "efficiency_of_an_ideal_solar_cell_0.5_μm_thick_by_direct_absorption_percent": 25.6}, "structure": {"cell": {"a": 7.319}, "sites": [["La", "2a", 0, 0, 0], ["Cu", "6b", 0, 0.5, 0.5], ["Cr", "8c", 0.25, 0.25, 0.25], ["O", "24g", 0, 0.1731, 0.3109]], "relaxed_in": "r²SCAN+U (U = 1 eV on Cr)", "starting_structure": "a calculated one from the Open Quantum Materials Database"}, "ground_state": {"method": "r²SCAN+U", "program": "dft", "energy_above_hull_meV_per_atom": 0, "magnetic_order": "antiferromagnetic"}, "notes_on_the_results": {"notes": ["Every transition is moved up by 1.00 eV, which makes the least direct gap 1.80 eV, as in HSE06. The band gap in HSE06 is 1.71 eV, and without phonons nothing is absorbed between the two.", "The transition across r²SCAN+U's least direct gap is weak: its Kane energy 2|p|²/m is 0.33 eV, as a mean over polarisations. Several states lie at each end, and the Kane energy is summed over those at one end. No transition at that point up to 3.0 eV higher has a mean Kane energy of 1 eV. But absorption is strong just above that gap, so the transition across the least direct gap doesn't describe the edge.", "Up to 9 eV, the mean ε₂, smoothed, has peaks of 14 at 2.4 eV, 5.2 at 3.9 eV, 6.6 at 5.3 eV and 5.2 at 8.3 eV.", "Light of 589 nm lies above the direct gap, so the index there is the real part of a complex one, which we haven't tested and which can change fast with the wavelength. The index doesn't rise from 656 nm to 486, where it is 4.75 and 1.93, so it has no Abbe number.", "Sunlight (AM1.5G) offers 22.1 mA/cm² above the band gap of 1.71 eV, of which a film 500 nm thick on a mirror, with no reflection at its front, absorbs 19.7 by direct transitions. With only the radiative loss of a perfect absorber with that gap, a film's efficiency would be 25.6%. That is as uncertain as the absorption near the edge.", "The shift exceeds the gap that it corrects, so the strength of the absorption near the edge is uncertain. Where that absorption is strong, the index is uncertain too, even at long wavelengths. In a magnet one shift for all transitions is crude, and those within an ion's own shell, which colour many such crystals, are missing. r²SCAN+U misplaces the f levels of La, so the transitions from or to them are unreliable."]}, "run_times": {"this_property": ["HSE06 single point with band energies (40 atoms, 3×3×3 k-mesh, bands at 3 k-points, spin-polarised): 79 s on 32 vCPUs (AMD EPYC).", "r²SCAN+U single point with independent-particle optics, 2 runs (40 atoms, 5×5×5 k-mesh, spin-polarised): 31 s (1 k-point for the optics, 112 empty bands) and 15 min (160 empty bands) on 16 vCPUs (AMD EPYC).", "Together these used 4.9 vCPU-hours."]}}